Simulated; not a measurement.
{"formula": "AlNb3(PO4)6", "space_group": "R3", "property": "second-order optical susceptibility", "method": {"name": "r²SCAN perturbation theory to third order, for the electrons at low frequency with the ions held", "program": "The DFT code, with our own scripts for the figures over directions", "known_error": "In our tests on 17 crystals with gaps over 1.5 eV in r²SCAN, a main entry was typically 15% from the one measured with infrared light and at worst 3 times it, in NaNO₂, and small entries were far rougher."}, "notes": ["The response has local fields but no excitons, and keeps r²SCAN's own gap, which is about 3.4 eV on its k-mesh, though a mesh can miss the band edges.", "d is half of χ⁽²⁾, in Voigt's notation with x along a and z along c. Symmetry, and Kleinman's at low frequency, gives the entries that aren't listed, and all change sign in the inverted crystal.", "A powder's d is Kurtz and Perry's root mean square over orientations, which ignores phase matching. The largest d is a size, without its sign.", "Miller's ratio is the powder's d over the cube of the mean linear susceptibility.", "The remaining notes are on the crystal's structure and ground state.", "In a wide-gap oxide of Ti, V, Nb, Ta, Mo or W, the gap in r²SCAN is typically 0 to 15% below the measured edge of absorption, by our tests."], "values": {"powder_d_pm_per_V": 1.56, "largest_d_with_pump_and_harmonic_polarised_alike_pm_per_V": 2.15, "light_polarised_for_that_d": "at θ = 74° from z and φ = −47° from x", "d_pm_per_V": {"d33": -2.0, "d11": -1.35, "d22": 1.12, "d31": 0.83}, "refractive_indices_for_light_polarised": {"across c": 1.811, "along c": 1.772}, "miller_ratio_pm_per_V": 0.14}, "structure": {"cell": {"a": 8.595, "c": 22.054}, "sites": [["Al", "3a", 0, 0, 0.0007], ["Nb", "3a", 0, 0, 0.2183], ["Nb", "3a", 0, 0, 0.4995], ["Nb", "3a", 0, 0, 0.7163], ["P", "9b", 0.0046, 0.728, 0.1048], ["P", "9b", 0.015, 0.2958, 0.6089], ["O", "9b", 0.0182, 0.1979, 0.2658], ["O", "9b", 0.0413, 0.8443, 0.0506], ["O", "9b", 0.0322, 0.2003, 0.5522], ["O", "9b", 0.036, 0.8299, 0.764], ["O", "9b", 0.1645, 0.697, 0.116], ["O", "9b", 0.1664, 0.4679, 0.3297], ["O", "9b", 0.164, 0.6919, 0.8302], ["O", "9b", 0.1802, 0.4722, 0.6181]], "relaxed_in": "r²SCAN", "starting_structure": "a calculated one from the Materials Project"}, "ground_state": {"method": "r²SCAN", "program": "dft", "energy_above_hull_meV_per_atom": 0, "magnetic_order": "none"}, "run_times": {"this_property": ["r²SCAN DFPT Raman tensors and χ⁽²⁾ with their ground state (34 atoms, 2×2×2 k-mesh, further k-points of its own for the field's response): 3.5 min on 16 vCPUs (Intel Xeon)."]}}